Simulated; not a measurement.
{"material": "Fm-3m ErAs(100) on Pm-3m ScRh₃(100)", "family": "joints between two conductors", "design": {"substrate": "ScRh3", "film": "ErAs", "fit": 1}, "method": "One abrupt interface between two stoichiometric slabs in vacuum, at 0 K, with the film strained to the substrate. Indices are on the axes of each space group's standard setting. Each crystal was relaxed beforehand in r²SCAN+rVV10 in VASP. The learned potential PET-MAD ranked its faces and endings, and with D3 chose the arrangement, and but for magnetic metals and some other magnets set the film's thinning and inner displacements and each slab's far face, which DFT holds as they are. r²SCAN+rVV10 in our DFT code (PAW, 480 eV, dipole correction) relaxed up to 6 Å on each side of the interface, and the same atoms of each slab alone, for up to three pairs of endings. The values are those of the pair with the highest work of separation less the cost of its two cuts, which is the potential's less what the bare slabs gain in DFT.", "check_against_measurements": {"summary": "The works were compared with published values for 30 pairs. The 6 pairs of solid elements, whose values rest on estimated surface energies, were 0.27 J/m² off (root mean square), but the 24 of a metal on a carbide, nitride or boride, mostly measured as liquid drops and then raised by 28% (the median by which the solid metals' calculated surface energies exceed their liquids' measured surface tensions), were 1.3 J/m² too high on average, and their differences hardly beat predicting none (1.15 against 1.26 J/m²). The work functions of 41 faces, nearly all of elements, were 0.31 eV off, and 0.11 eV too low on average. Works between other compounds, and the distance, are unchecked. About a fifth of the library was added after this comparison: most of its magnets, ordered alloys and semimetals, every crystal of over 24 atoms, and those with Pr, Nd or a noble gas.", "properties": {"work of separation": {"bar": "missed, with an error in a change of 1.18 J/m², against a bar of 0.45 and 1.44 for predicting no change", "least_change_taken_as_resolved": "1.45 J/m²"}, "contact potential": {"bar": "missed, with an error in a change of 0.41 eV, against a bar of 0.30 and 0.82 for predicting no change", "least_change_taken_as_resolved": "0.45 eV"}}}, "known_limit": "Where our DFT code holds a lanthanide's 4f shell in the core, it uses pslibrary's PAW files with an added f projector. That projector was set by agreement with VASP, so a repeat in VASP isn't wholly independent.", "warnings": ["The 4f electrons of Er are held in the core, as for a trivalent atom, by pslibrary's PAW files with an added f projector that was set by agreement with VASP.", "Nothing tests how far the two crystals would react in time, or whether this interface could be grown. Other faces, endings or oxygen contents can give very different values."], "caution": "Some of these results are doubtful; see the notes after them.", "substrate": {"formula": "ScRh3", "space_group": "Pm-3m", "lattice_lengths_A": [3.891, 3.891, 3.891], "face": "(100)", "cells_in_the_ending": 1, "outer_planes_before_relaxing": "Rh₂, ScRh at 1.9 Å", "on_the_relaxed_bare_face": "each element's outermost atom lies at a depth of 0.0 Å for Rh and 1.9 Å for Sc", "bare_work_function_eV": 4.95}, "film": {"formula": "ErAs", "space_group": "Fm-3m", "lattice_lengths_A": [5.739, 5.739, 5.739], "face": "(100)", "cells_in_the_ending": 1, "outer_planes_before_relaxing": "ErAs, ErAs at 2.9 Å", "on_the_relaxed_bare_face": "each element's outermost atom lies at a depth of 0.0 Å for As and 0.2 Å for Er", "note": "The lattice lengths are the unstrained crystal's, and the bare levels the strained film's.", "bare_work_function_eV": 4.08}, "fit": "1 cell of ErAs(100) on 1 of ScRh₃(100), with [01-1] along [010], in 15.1 Å² and 22 atoms; the film is strained by −4.1% and −4.1% in the plane and +1.0% along its normal", "values": {"work_of_separation_J_per_m2": 3.92, "shortest_distance_across_A": 2.55, "contact_potential_eV": -0.86}, "standard_errors": {}, "definitions": {"work_of_separation_J_per_m2": "The energy to part the interface into two relaxed slabs, with the film still strained.", "shortest_distance_across_A": "The shortest distance between an atom of the substrate and one of the film.", "contact_potential_eV": "The film's work function less the substrate's, on the bare faces that join."}, "search": ["the learned potential PET-MAD, with D3's dispersion, relaxed 32 placings of 2 pairs of endings, and has a work of separation of 3.84 J/m² for this one", "ScRh₃ ends, before relaxing and in one cell of its face, in Rh₂, ScRh at 1.9 Å", "ErAs ends, before relaxing and in one cell of its face, in ErAs, ErAs at 2.9 Å", "the potential has no spin, and was given Y in place of Er"], "other_endings": ["in the same DFT with ScRh₃ ending in ScRh, Rh₂ at 1.9 Å, which ranks 0.94 J/m² behind: contact potential −0.31 eV and work of separation 2.95 J/m², with a bare work function of 4.40 eV for ScRh₃ and As–Rh nearest across (its joined cell's furthest atom, of As, moved 0.41 Å)"], "bonding": "shortest distance across 2.55 Å (As–Rh, the film's atom first); contacts within 1.17 times their covalent radii and 0.7 Å of both atoms' shortest: As–Rh 26.4 per nm² at 2.55 Å, Er–Rh 26.4 per nm² at 2.86 Å", "structure": {"cell_A": [[3.891, 0.0, 0.0], [0.0, 3.891, 0.0], [0.0, 0.0, 38.4]], "symbols": "Sc Rh Rh Rh Sc Rh Rh Rh Sc Rh Rh Rh Er As Er As Er As Er As Er As", "substrate_atoms": 12, "positions_from_the_learned_potential_A": [[0.0, 0.0, 7.44], [1.95, 1.95, 7.46], [0.0, 1.95, 9.35], [1.95, 3.89, 9.35], [3.89, 0.0, 11.29], [1.94, 1.95, 11.27], [3.89, 1.95, 13.22], [1.94, 3.89, 13.22], [3.89, 3.89, 15.13], [1.95, 1.94, 15.18], [0.0, 1.94, 17.09], [1.95, 3.89, 17.09], [0.0, 0.0, 30.78], [1.95, 1.95, 30.96], [1.95, 1.94, 27.96], [3.89, 3.89, 27.93], [0.0, 3.89, 25.01], [1.95, 1.94, 25.01], [1.94, 1.95, 22.11], [3.89, 0.0, 22.08], [3.89, 3.89, 19.25], [1.94, 1.94, 18.71]], "relaxed_positions_A": [[0.0, 0.0, 7.44], [1.95, 1.95, 7.46], [0.0, 1.95, 9.35], [1.95, 3.89, 9.35], [3.89, 0.0, 11.29], [1.94, 1.95, 11.27], [3.89, 1.95, 13.2], [1.94, 3.89, 13.2], [3.89, 3.89, 15.14], [1.94, 1.95, 15.15], [-0.0, 1.95, 17.09], [1.94, 3.89, 17.09], [-0.0, 0.0, 30.65], [1.94, 1.95, 30.83], [1.94, 1.95, 27.83], [3.89, 3.89, 27.79], [-0.0, 3.89, 24.88], [1.95, 1.95, 24.88], [1.95, 1.95, 22.03], [3.89, 0.0, 21.99], [3.89, 3.89, 19.19], [1.94, 1.95, 18.74]], "largest_force_eV_per_A": 0.016}, "notes_on_the_results": {"warnings": ["ErAs has few states at its Fermi level, which its faces, strain or doping can therefore move, and it's calculated without spin–orbit coupling."]}, "run_times": ["structure search with the learned potential PET-MAD and D3 (22 atoms): 95 s on 16 vCPUs (AMD EPYC).", "r²SCAN+rVV10 relaxation of a slab in our DFT code, 5 runs (10 to 22 atoms): 19 to 55 s each on 16 vCPUs (AMD EPYC, Intel Xeon).", "r²SCAN+rVV10 single point of a slab in our DFT code, 5 runs (10 to 22 atoms): 36 to 320 s each on 16 vCPUs (Intel Xeon)."]}